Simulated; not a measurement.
{"formula": "YbPuRu2", "space_group": "R-3m", "property": "relaxed structure and formation energy", "method": {"name": "r²SCAN", "program": "dft", "known_error": "On compounds of Pa to Cm in our tests, with or without rVV10, it missed over 50 measured formation enthalpies by 0.07 to 0.08 eV per atom and 147 volumes by 2.2% on average."}, "notes": ["A learned potential took the relaxation's first steps, and DFT finished it. No distortion of lower symmetry was looked for, except any that an order of spins or orbitals brings, so the crystal may be unstable against one.", "The hull is built from a list of measured and predicted phases of these elements, in the same method. Most of those were relaxed by a learned potential and then loosely by DFT, which in a few left the potential's cell as it was.", "In our tests the cohesive energies of 22 transition metals missed by 0.4 eV per atom on average, and a compound carries its elements' errors in proportion.", "In our tests the cohesive energies of Th to Cm missed by up to 1 eV per atom.", "The density takes Pu's mass number as 244.", "The states at the Fermi level are averaged over about 0.1 eV.", "Our list of phases has no other structure of this formula, so none was compared.", "r²SCAN binds trivalent Yb too weakly, by about 0.6 eV for each Yb atom beyond its usual error, and divalent YbCl₂ by 0.4, in our tests against measurement. It also puts Yb's filled 4f levels too high, which narrows the gap of a compound of divalent Yb or closes it.", "A partly filled 5f shell has several states in r²SCAN, and a calculation can end in one that is up to 0.1 eV per atom above the lowest, with another gap and another ranking of the magnetic orders. In our tests, r²SCAN's volumes for metals with moments on plutonium ran from 6% too small to 10% too large.", "The moments on plutonium are the spins alone, without the orbital moment, which opposes the spin and is usually as large or larger. The real moments on plutonium, and their order, may be quite different, and in many such metals they vanish.", "Plutonium has no stable isotope, so this crystal is radioactive.", "Spin–orbit coupling, which is left out, splits the 5f bands of plutonium, and DFT can miss strong correlation in them, so the real states at the Fermi level may be quite different.", "r²SCAN can give a metal moments that are too large, or that the real one lacks, and can choose the wrong order."], "values": {"formation_energy_eV_per_atom": -0.239, "energy_above_hull_meV_per_atom": 0, "cohesive_energy_eV_per_atom": 4.7, "band_gap_eV": 0.0, "states_at_fermi_level_per_eV_per_atom": 1.17, "unenhanced_sommerfeld_coefficient_mJ_per_K2_per_mol_of_atoms": 2.75, "density_g_per_cm3": 13.23, "volume_Å3_per_atom": 19.42, "magnetic_order": "ferrimagnetic", "kind_of_order_is_decided_in_this_method": true, "net_moment_μB_per_formula_unit": 3.18, "dimensions_of_bonding": 3, "is_polar": false, "nearest_neighbours_Å": {"Pu–Ru": 2.4, "Yb–Ru": 2.95}, "neighbours": {"Yb": "8 Ru (2 at 2.95 and 6 at 2.96 Å) and 6 Pu at 3.40 Å", "Pu": "8 Ru (2 at 2.40 and 6 at 3.12 Å, the nearest two 180° apart) and 6 Yb at 3.40 Å", "Ru": "4 Pu (1 at 2.40 and 3 at 3.12 Å), 4 Yb (1 at 2.95 and 3 at 2.96 Å) and 3 Ru at 3.15 Å"}, "lowest_mixture_of_other_formulas": [{"formula": "Pu4Ru3", "space_group": "C2/m", "share_of_atoms": 0.438, "formation_energy_eV_per_atom": -0.273, "structure_is_by_analogy": true}, {"formula": "YbRu2", "space_group": "P6_3/mmc", "share_of_atoms": 0.412, "formation_energy_eV_per_atom": -0.192, "structure_is_from": "the Materials Project"}, {"formula": "Yb3Ru", "space_group": "Pnma", "share_of_atoms": 0.15, "formation_energy_eV_per_atom": -0.166, "structure_is_by_analogy": true}], "energy_above_that_mixture_meV_per_atom": -16}, "structure": {"cell": {"a": 5.014, "c": 10.705}, "sites": [["Yb", "3a", 0, 0, 0], ["Pu", "3b", 0, 0, 0.5], ["Ru", "6c", 0, 0, 0.2755]], "relaxed_in": "r²SCAN", "before_relaxation": {"source": "a calculated one from the Alexandria database", "left_out_as_compressed": true, "compared_with": "the relaxed cell, which is over 3% larger"}}, "notes_on_the_results": {"notes": ["The formation energy is relative to fcc Yb, distorted δ-Pu (not its usual form, antiferromagnetic in r²SCAN, unlike the real metal) and hcp Ru.", "Its bands and formation energy have no values with spin–orbit coupling, since the further runs for that didn't find the crystal's magnetic state again. Those runs have no gap, with the coupling or without it."]}, "run_times": {"relaxation_and_ground_state": ["The learned potential PET-OMat, first guess at the structure, which DFT may not use (4 atoms): 7 s on 4 vCPUs (AMD EPYC).", "r²SCAN single point, 8 runs (spin-polarised): from 26 s (4 atoms, 484 k-points, light settings) to 4.9 min (8 atoms, 224 k-points, light settings) on 4 vCPUs, summing to 15 min.", "r²SCAN single point, 2 runs (8 atoms, spin-polarised, light settings): 45 s (242 k-points) and 79 s (256 k-points) on 16 vCPUs (AMD EPYC).", "r²SCAN relaxation (4 atoms, 8×8×8 k-mesh, spin-polarised, 7 steps): 2.2 min on 4 vCPUs (AMD EPYC).", "r²SCAN relaxation (4 atoms, 15×15×15 k-mesh, spin-polarised, 5 steps): 2.1 min on 16 vCPUs (AMD EPYC).", "r²SCAN single point, with its SCF unconverged (8 atoms, 242 k-points, spin-polarised, light settings): 1.7 min on 4 vCPUs (AMD EPYC).", "r²SCAN single point with band energies, 3 runs (4 atoms, 15×15×15 k-mesh, bands at 278 k-points, spin-polarised): 57 s to 2.5 min each on 16 vCPUs (AMD EPYC), summing to 5.0 min.", "r²SCAN single point with density of states (4 atoms, 13×13×13 k-mesh, spin-polarised): 1.8 min on 16 vCPUs (AMD EPYC).", "r²SCAN+SOC single point with density of states (4 atoms, 13×13×13 k-mesh): 11 min on 16 vCPUs (AMD EPYC).", "Together these used 7.2 vCPU-hours."]}}